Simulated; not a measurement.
{"property": "hyperfine couplings of a paramagnetic defect, as ESR and ENDOR would see them", "host": "rock-salt MgO", "formula": "MgO", "defect": "Li on a site of Mg next to Na on a site of Mg", "symbol": "Li_Mg–Na_Mg", "charge": -1, "spin_S": "1/2", "method": "Every coupling is calculated by DFT, and not measured, in the plane-wave PAW program VASP 6.6.1 (a patched build), with the tensors as in Szász, Hornos, Marsman and Gali (Phys. Rev. B 88, 075202). Each is under its method's name: the screened hybrid HSE06; DD-PBE0, an unscreened hybrid with a share of 1/ε∞ = 0.333 of exact exchange (with ε∞ from r²SCAN in our DFT code); the meta-GGA r²SCAN; or the GGA PBEsol. With less exact exchange a trapped carrier tends to spread further. The cell has 160 sites, on r²SCAN's lattice from our DFT code, with the Γ point alone, a cutoff of 435 eV and the PAW files Li_sv_GW, Mg_pv, Na_pv and O. The starting structure and the spin came from an earlier search over sites, shapes and spins, in r²SCAN and HSE06 in our DFT code. HSE06 relaxed it at that spin, aiming at forces under 0.05 eV/Å. Each method was then made self-consistent at that one structure and spin, from HSE06's orbitals. The contact term includes VASP's perturbative term for the core's polarisation at O, which VASP finds with a GGA's potential in every method. It leaves out the frozen core's polarisation at Mg and Na. The calculation is scalar-relativistic, with no spin–orbit coupling, and so has no g shift and no orbital term. It has no vibrations either. Nuclear spins, moments and abundances are from EasySpin's table, after Stone (IAEA INDC(NDS)-0658 and 0650).", "lab_check": "For nuclei other than transition-metal guests' own, the method passed its check against 73 measured couplings of 45 centres: HSE06's median error in a coupling's size was 7%, with 65 within 30%. DD-PBE0's was 7%, r²SCAN's 10% and PBEsol's 19%. HSE06's median error in 16 measured quadrupole couplings' sizes was 8%, and 58 of 71 centres had the point group of their source's model. Signs weren't checked, and many of the measured values were read from abstracts or from others' tables. Another 8 measured centres have no finished calculation.", "known_error": "In tests in HSE06 on a few centres, the largest coupling of the atom with the most spin changed by up to 7% in a cell twice as large (5 centres, in SiC, AlN, Si₃N₄ and HfO₂), by up to 3% with a higher cutoff and finer grids (9 centres), and by under 1% when relaxed further (10). In the first two of those tests, weaker couplings changed by up to 11% and 6%. All of those were at the Γ point. For five more centres in smaller cells of InGaZnO₄, In₂O₃ and ZnO, three of them at a mean-value point, the higher cutoff and finer grids changed none by over 4%. In narrower gaps the spin reaches further, and the errors are larger: for Se⁺ in Si, in PBEsol, 512 sites on a mesh changed the nearest Si's coupling by about 20%, and a weaker one by over a factor of two. Each PAW file was tested on a few small radicals or free ions, against all-electron X2C in PySCF in the same functional, with the coupling's operator by our own code. Each isotope below has VASP's error in a for the worst test with s-like spin, and for the worst with pure p or d spin, whose a comes from polarisation alone, where there was such a test. Those errors are percentages of the all-electron HSE06 value, and a positive one lies on the side away from zero. With p or d spin, much of r²SCAN's and PBEsol's difference from HSE06 in a is this error in the core's treatment, so b and the atoms' spins compare the functionals more fairly. The field gradients weren't tested in that way. Quadrupole couplings of B, Zn, Ga, Ge and In may be somewhat off. Searching 61 defects again, with three times the random moves, found a lower state at 7 of their 183 stable charges (4%).", "definitions": "Couplings are for H = S·A·I, with the state's whole spin S, and include the sign of the isotope's magnetic moment. The isotropic part a is the contact term. The axial part b is half of the dipolar principal value of largest size, so an axial tensor has a + 2b along its axis and a − b across it. At g = 2, 28.0 MHz splits a line by 1 mT. Vzz is the electric field gradient's principal value of largest size, and η is |Vxx − Vyy|/|Vzz|. In the methods other than HSE06, b and Vzz are from the principal values whose axes lie nearest to HSE06's. An atom's spin is the net spin, in electrons, of all the space that is nearer to it than to any other atom, so a vacancy's is shared among its neighbours. The parts by angular momentum are those within its PAW sphere, which misses much of a diffuse orbital and can take in some of a neighbour's. Places are in Å from the defect's middle. They and the axes are in the Cartesian frame of the primitive cell below. A small v is a vacancy.", "notes": ["DD-PBE0 gathers the spin more tightly, and has a force of 0.2 eV/Å at this structure. In a host that screens so weakly HSE06 can still spread a hole too far.", "The quadrupole coupling of Li may be somewhat too large. "], "structure_in_HSE06": {"in_words": "One Li lies on a 6-fold site of Mg, with 6 O at 1.98 to 2.42 Å. One Na lies on a 6-fold site of Mg, with 6 O at 2.20 to 2.26 Å. Those two atoms are 3.09 Å apart.", "atoms_as_element_x_y_z_spin": ["Li 1.04 1.14 0.00 0.00", "Na -1.04 -1.14 0.00 0.00", "O 1.07 3.12 0.00 0.00", "O -1.07 1.06 0.00 0.04", "O 1.07 0.94 -2.13 0.02", "O 1.07 0.94 2.14 0.02", "O 3.23 0.96 0.00 0.00", "O -1.02 -1.16 -2.21 0.01", "O -1.02 -1.16 2.21 0.01", "O -3.25 -1.16 0.00 0.00", "O -1.04 -3.38 0.00 0.00", "O 1.22 -1.27 0.00 0.71", "Mg -1.02 3.06 0.00 0.00", "Mg 1.06 3.03 -2.08 0.00", "Mg 1.06 3.03 2.08 0.00", "Mg 3.15 3.04 0.00 0.00", "Mg -1.01 0.93 2.05 0.00", "Mg -1.01 0.93 -2.05 0.00"]}, "spin_on_all_atoms_by_element": {"HSE06": {"Li": 0.0, "Mg": -0.02, "Na": 0.0, "O": 1.02}, "DD-PBE0": {"Li": 0.0, "Mg": -0.01, "Na": 0.0, "O": 1.01}, "r²SCAN": {"Li": 0.0, "Mg": -0.02, "Na": 0.0, "O": 1.02}, "PBEsol": {"Li": 0.0, "Mg": -0.01, "Na": 0.0, "O": 1.01}}, "isotopes": {"²³Na": {"I": "3/2", "γ/2π_MHz/T": 11.269, "Q_barn": 0.104, "natural_abundance_percent": 100.0, "tests_on_radicals": {"with s-like spin": {"all_electron_a_in_HSE06_MHz": 877, "VASP's_error_percent": {"HSE06": -3, "r²SCAN": -13, "PBEsol": -3}}}}, "⁷Li": {"I": "3/2", "γ/2π_MHz/T": 16.548, "Q_barn": -0.04, "natural_abundance_percent": 92.41, "tests_on_radicals": {"with s-like spin": {"all_electron_a_in_HSE06_MHz": 385, "VASP's_error_percent": {"HSE06": -5, "r²SCAN": -7, "PBEsol": -4}}}}, "¹⁷O": {"I": "5/2", "γ/2π_MHz/T": -5.774, "Q_barn": -0.0256, "natural_abundance_percent": 0.038, "tests_on_radicals": {"with s-like spin": {"all_electron_a_in_HSE06_MHz": -275, "VASP's_error_percent": {"HSE06": 3, "r²SCAN": 15, "PBEsol": 6}}, "with pure p spin": {"all_electron_a_in_HSE06_MHz": -58.8, "VASP's_error_percent": {"HSE06": 5, "r²SCAN": 69, "PBEsol": 19}}, "VASP's_error_in_b_in_HSE06_percent": 2}}, "²⁵Mg": {"I": "5/2", "γ/2π_MHz/T": -2.608, "Q_barn": 0.199, "natural_abundance_percent": 10.0, "tests_on_radicals": {"with s-like spin": {"all_electron_a_in_HSE06_MHz": -177, "VASP's_error_percent": {"HSE06": 0, "r²SCAN": -6, "PBEsol": 0}}, "VASP's_error_in_b_in_HSE06_percent": 1}}}, "about_the_shells": "No symmetry was imposed on the runs. The approximate point group has those of the crystal's operations that keep the nearby atoms within 0.07 Å (0.2 Å in a flexible network, if its bonds match), and the main spins and their couplings within 15%, in HSE06 or on a mesh if one was run. Spins and tensors are averaged over it, since the supercell and its k-point often have less symmetry than the defect. Where they split like nuclei by more than that, the group found is too low. A shell is the nuclei of one element that lie about as far from the defect's middle and whose principal values match within about 5% of the largest, by symmetry or by chance. Its values are their mean, and its place, neighbours and axis are those of one of them. Only the defect's own atoms, those with the most spin and the most strongly coupled are given, and none that lies nearly as close to the defect's image in the next cell. The values are for one frozen structure, whose spin can be gathered on fewer atoms than ESR finds. A real centre that hops or tunnels between like distortions shows their average, and one on another of the host's sites may differ.", "approximate_point_group": "Cs", "shells": [{"nucleus": "²³Na", "count": 1, "role": "the defect's own", "place_Å": "-1.04 -1.14 0.00", "from_the_nearest_atom_with_the_most_spin_Å": 2.26, "neighbours": "6 O at 2.20 to 2.26 Å", "spin_on_each_atom": {"HSE06": 0.001, "DD-PBE0": 0.002, "r²SCAN": 0.0, "PBEsol": 0.001}, "spin_in_its_sphere_in_HSE06": {"s": -0.001}, "isotropic_a_MHz": {"HSE06": -7.53, "DD-PBE0": -5.8, "r²SCAN": -7.39, "PBEsol": -5.57}, "axial_b_MHz": {"HSE06": 2.53, "DD-PBE0": 2.84, "r²SCAN": 1.79, "PBEsol": 1.51}, "principal_values_in_HSE06_MHz": [-10.1, -9.97, -2.47], "axis_of_b_in_HSE06": "0.99 -0.11 0.00", "quadrupole_coupling_eQVzz/h_MHz": {"HSE06": 2.76, "DD-PBE0": 3.17, "r²SCAN": 1.68, "PBEsol": 1.08}, "η_in_HSE06": 0.03}, {"nucleus": "⁷Li", "count": 1, "role": "the defect's own", "place_Å": "1.04 1.14 0.00", "from_the_nearest_atom_with_the_most_spin_Å": 2.42, "neighbours": "5 O at 1.98 to 2.20 Å", "spin_on_each_atom": {"HSE06": 0.0, "DD-PBE0": 0.001, "r²SCAN": -0.001, "PBEsol": 0.0}, "isotropic_a_MHz": {"HSE06": -3.58, "DD-PBE0": -3.27, "PBEsol": -1.9}, "axial_b_MHz": {"HSE06": 1.71, "DD-PBE0": 1.96, "r²SCAN": 1.15, "PBEsol": 0.85}, "principal_values_in_HSE06_MHz": [-5.34, -5.25, -0.16], "axis_of_b_in_HSE06": "-0.04 1.00 0.00", "quadrupole_coupling_eQVzz/h_MHz": {"HSE06": -0.05, "DD-PBE0": -0.06, "r²SCAN": -0.02, "PBEsol": 0.0}}, {"nucleus": "¹⁷O", "count": 1, "role": "the one with the most spin in HSE06", "place_Å": "1.22 -1.27 0.00", "neighbours": "4 Mg at 2.03 to 2.16 Å and 1 Na at 2.26 Å", "spin_on_each_atom": {"HSE06": 0.711, "DD-PBE0": 0.787, "r²SCAN": 0.525, "PBEsol": 0.405}, "spin_in_its_sphere_in_HSE06": {"s": 0.01, "p": 0.577}, "isotropic_a_MHz": {"HSE06": -35.9, "DD-PBE0": -41.3, "r²SCAN": -59.2, "PBEsol": -14.0}, "core's_part_of_a_in_HSE06_MHz": 90.8, "axial_b_MHz": {"HSE06": -108, "DD-PBE0": -119, "r²SCAN": -80.4, "PBEsol": -60.1}, "principal_values_in_HSE06_MHz": [-252, 72.4, 72.0], "axis_of_b_in_HSE06": "-0.58 0.81 0.00", "quadrupole_coupling_eQVzz/h_MHz": {"HSE06": -14.0, "DD-PBE0": -15.5, "r²SCAN": -10.0, "PBEsol": -7.33}, "η_in_HSE06": 0.08}, {"nucleus": "¹⁷O", "count": 1, "place_Å": "3.11 -3.20 0.00", "from_the_nearest_atom_with_the_most_spin_Å": 2.7, "neighbours": "6 Mg at 2.11 to 2.17 Å", "spin_on_each_atom": {"HSE06": 0.14, "DD-PBE0": 0.117, "r²SCAN": 0.136, "PBEsol": 0.124}, "spin_in_its_sphere_in_HSE06": {"s": 0.003, "p": 0.123}, "isotropic_a_MHz": {"HSE06": -16.7, "DD-PBE0": -18.7, "r²SCAN": -20.6, "PBEsol": -8.21}, "core's_part_of_a_in_HSE06_MHz": 20.0, "axial_b_MHz": {"HSE06": -23.6, "DD-PBE0": -20.3, "r²SCAN": -22.3, "PBEsol": -19.3}, "principal_values_in_HSE06_MHz": [-63.9, 6.96, 6.92], "axis_of_b_in_HSE06": "-0.70 0.72 0.00", "quadrupole_coupling_eQVzz/h_MHz": {"HSE06": -2.77, "DD-PBE0": -2.38, "r²SCAN": -2.43, "PBEsol": -2.01}, "η_in_HSE06": 0.19}, {"nucleus": "¹⁷O", "count": 1, "place_Å": "-1.07 1.06 0.00", "from_the_nearest_atom_with_the_most_spin_Å": 3.27, "neighbours": "4 Mg at 2.00 to 2.05 Å, 1 Li at 2.11 Å and 1 Na at 2.20 Å", "spin_on_each_atom": {"HSE06": 0.039, "DD-PBE0": 0.025, "r²SCAN": 0.072, "PBEsol": 0.076}, "spin_in_its_sphere_in_HSE06": {"s": 0.001, "p": 0.034}, "isotropic_a_MHz": {"HSE06": -3.61, "DD-PBE0": -3.41, "r²SCAN": -8.04, "PBEsol": -2.82}, "core's_part_of_a_in_HSE06_MHz": 5.47, "axial_b_MHz": {"HSE06": -6.64, "DD-PBE0": -4.53, "r²SCAN": -11.4, "PBEsol": -11.5}, "principal_values_in_HSE06_MHz": [-16.9, 3.04, 3.01], "axis_of_b_in_HSE06": "-0.71 0.71 0.00", "quadrupole_coupling_eQVzz/h_MHz": {"HSE06": 0.95, "DD-PBE0": 0.91, "r²SCAN": 1.08, "PBEsol": 0.97}, "η_in_HSE06": 0.38}, {"nucleus": "¹⁷O", "count": 2, "place_Å": "1.07 0.94 -2.13", "from_the_nearest_atom_with_the_most_spin_Å": 3.07, "neighbours": "5 Mg at 2.07 to 2.10 Å and 1 Li at 2.14 Å", "spin_on_each_atom": {"HSE06": 0.02, "DD-PBE0": 0.016, "r²SCAN": 0.029, "PBEsol": 0.031}, "spin_in_its_sphere_in_HSE06": {"p": 0.018}, "isotropic_a_MHz": {"HSE06": -1.64, "DD-PBE0": -1.97, "r²SCAN": -2.91, "PBEsol": -0.78}, "core's_part_of_a_in_HSE06_MHz": 2.94, "axial_b_MHz": {"HSE06": -3.72, "DD-PBE0": -3.01, "r²SCAN": -4.93, "PBEsol": -4.97}, "principal_values_in_HSE06_MHz": [-9.07, 2.09, 2.06], "axis_of_b_in_HSE06": "0.14 -0.66 0.73", "quadrupole_coupling_eQVzz/h_MHz": {"HSE06": -0.63, "DD-PBE0": -0.59, "r²SCAN": -0.73, "PBEsol": -0.74}, "η_in_HSE06": 0.42}, {"nucleus": "²⁵Mg", "count": 1, "place_Å": "1.00 -3.36 0.00", "from_the_nearest_atom_with_the_most_spin_Å": 2.11, "neighbours": "6 O at 2.03 to 2.12 Å", "spin_on_each_atom": {"HSE06": 0.0, "DD-PBE0": 0.001, "r²SCAN": 0.0, "PBEsol": 0.002}, "spin_in_its_sphere_in_HSE06": {"s": -0.002, "d": 0.001}, "isotropic_a_MHz": {"HSE06": 4.91, "DD-PBE0": 4.73, "r²SCAN": 3.52, "PBEsol": 2.44}, "axial_b_MHz": {"HSE06": -0.64, "DD-PBE0": -0.74, "r²SCAN": -0.48, "PBEsol": -0.39}, "principal_values_in_HSE06_MHz": [5.57, 5.54, 3.63], "axis_of_b_in_HSE06": "-0.08 1.00 0.00", "quadrupole_coupling_eQVzz/h_MHz": {"HSE06": -2.81, "DD-PBE0": -3.27, "r²SCAN": -2.26, "PBEsol": -2.06}, "η_in_HSE06": 0.73}, {"nucleus": "²⁵Mg", "count": 1, "place_Å": "3.25 -1.07 0.00", "from_the_nearest_atom_with_the_most_spin_Å": 2.03, "neighbours": "6 O at 2.03 to 2.14 Å", "spin_on_each_atom": {"HSE06": -0.004, "DD-PBE0": -0.003, "r²SCAN": -0.003, "PBEsol": -0.002}, "spin_in_its_sphere_in_HSE06": {"s": -0.002, "p": -0.001}, "isotropic_a_MHz": {"HSE06": 4.07, "DD-PBE0": 3.98, "r²SCAN": 2.91, "PBEsol": 2.2}, "axial_b_MHz": {"HSE06": -0.47, "DD-PBE0": -0.54, "r²SCAN": -0.3, "PBEsol": -0.23}, "principal_values_in_HSE06_MHz": [4.57, 4.52, 3.12], "axis_of_b_in_HSE06": "1.00 -0.08 0.00", "quadrupole_coupling_eQVzz/h_MHz": {"HSE06": 2.12, "DD-PBE0": 1.84, "r²SCAN": 3.02, "PBEsol": 3.28}, "η_in_HSE06": 0.85}], "agreement_between_methods": {"about": "Each is against HSE06. The overlap is 1 − Σ|s − s′|/Σ(|s| + |s′|) over all atoms, and is 1 where their spins are the same. The counts and the mean are over the shells above that have a principal value of 5 MHz or more in HSE06, and the mean is of the changes' sizes, in the principal value whose axis lies nearest to that of HSE06's largest.", "DD-PBE0": {"overlap_of_the_atoms'_spins": 0.92, "shells_with_the_same_sign_of_a": "7 of 7", "same_strongest_shell": true, "mean_change_in_the_largest_principal_value_percent": 10}, "r²SCAN": {"overlap_of_the_atoms'_spins": 0.81, "shells_with_the_same_sign_of_a": "6 of 6", "same_strongest_shell": true, "mean_change_in_the_largest_principal_value_percent": 29}, "PBEsol": {"overlap_of_the_atoms'_spins": 0.68, "shells_with_the_same_sign_of_a": "7 of 7", "same_strongest_shell": true, "mean_change_in_the_largest_principal_value_percent": 39}}, "host_crystal": {"space_group": "Fm-3m", "primitive_cell_Å": ["2.1019 -2.1019 0.0000", "-2.1019 0.0000 -2.1019", "2.1019 2.1019 0.0000"], "supercell_matrix": [[1, 4, 5], [-1, -2, 3], [3, -2, -1]], "nearest_image_Å": 12.6}, "run_times": ["a rough start in PBEsol or PBEsol+U, an HSE06 relaxation, and the couplings in HSE06 and then in the three other methods, in VASP (160 atoms): 5,529 s on 16 vCPUs (AMD EPYC)."]}